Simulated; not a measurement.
{"formula": "MoAlB", "space_group": "Cmcm", "property": "Bader charges", "method": {"name": "r²SCAN, with Bader's analysis of the density", "program": "our DFT code", "known_error": "In our tests on over 100 crystals, our DFT code's and VASP's mean charges of an element differed by 0.01 e in the median, and by about 0.3 e at most, in perchlorates, where our DFT code's match a calculation with all the electrons."}, "notes": ["A Bader charge is not an oxidation state: in a salt it's usually smaller, and in an alloy it also counts how the atoms share the space.", "Our own script averages the atoms' charges, and gives any maximum of the density on a bond between two like atoms of a non-metal or metalloid to those atoms.", "Electrons between the atoms, as in an electride, count as an atom's unless the density has a maximum there."], "values": {"mean_charges_e": {"Mo": -0.24, "Al": 1.19, "B": -0.95}, "mean_basin_volumes_Å3": {"Mo": 16.7, "Al": 8.9, "B": 9.0}}, "structure": {"cell": {"a": 3.204, "b": 13.965, "c": 3.098}, "sites": [["Mo", "4c", 0, 0.0893, 0.25], ["Al", "4c", 0, 0.3013, 0.25], ["B", "4c", 0, 0.4664, 0.25]], "relaxed_in": "r²SCAN", "starting_structure": "a measured one from the Crystallography Open Database"}, "ground_state": {"method": "r²SCAN", "program": "our DFT code", "energy_above_hull_meV_per_atom": 0, "magnetic_order": "none"}, "run_times": {"this_property": ["Our DFT code, r²SCAN single point with Bader charges (6 atoms, 1,200 k-points): 17 s on 4 vCPUs (AMD EPYC)."]}}